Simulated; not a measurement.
{"formula": "Y2Ir5AlB2", "space_group": "P4/mbm", "property": "electric field gradients and quadrupole couplings", "method": {"name": "r²SCAN", "program": "dft", "known_error": "These runs use's own PAW data, which differ from the ground state's."}, "notes": ["The gradients are for atoms at rest. Vzz is the tensor's principal value of largest size. A coupling is the size of eQVzz/h, for the isotope's tabulated quadrupole moment Q (Stone, IAEA, INDC(NDS)-0833, 2021). A site's number counts its element's sites in the structure's order.", "Spin–orbit coupling is left out, which can move the gradients at and beside Ir. In our tests it moved some heavy elements' by next to nothing, and Bi's in Bi₂Se₃ by over half."], "caution": "Some of these results are doubtful; see the notes after them.", "structure": {"cell": {"a": 9.594, "c": 3.1}, "sites": [["Y", "4g", 0.1775, 0.6775, 0], ["Ir", "2c", 0, 0.5, 0.5], ["Ir", "8j", 0.0679, 0.2192, 0.5], ["Al", "2a", 0, 0, 0], ["B", "4g", 0.3782, 0.8782, 0]], "relaxed_in": "r²SCAN", "starting_structure": "a calculated one from the Alexandria database"}, "values": {"sites": {"Y": {"Vzz_1e21_V_per_m2": 7.21, "asymmetry": 0.58}, "Ir1": {"Vzz_1e21_V_per_m2": -14.7, "asymmetry": 0.97, "Vzz_axis": "at right angles to c", "isotope": "191Ir", "quadrupole_coupling_size_MHz": 290, "highest_NQR_line_MHz": 166}, "Ir2": {"Vzz_1e21_V_per_m2": -9.03, "asymmetry": 0.48, "Vzz_axis": "at right angles to c", "isotope": "191Ir", "quadrupole_coupling_size_MHz": 178, "highest_NQR_line_MHz": 92.4}, "Al": {"Vzz_1e21_V_per_m2": 1.51, "asymmetry": 0.0, "isotope": "27Al", "quadrupole_coupling_size_MHz": 5.35, "highest_NQR_line_MHz": 1.61}, "B": {"Vzz_1e21_V_per_m2": 0.18, "asymmetry": 0.87, "isotope": "11B", "quadrupole_coupling_size_MHz": 0.173, "highest_NQR_line_MHz": 0.097}}}, "ground_state": {"method": "r²SCAN", "program": "dft", "energy_above_hull_meV_per_atom": 12, "magnetic_order": "none"}, "notes_on_the_results": {"notes": ["By Löwdin's projections in the DFT code, Ir1's d orbitals hold 7.88 electrons, and dxy + dx²−y² − (dxz + dyz)/2 − dz² is +0.19, with z along the axis of Vzz; Ir2's d orbitals hold 7.98 electrons, and dxy + dx²−y² − (dxz + dyz)/2 − dz² is +0.10, with z along the axis of Vzz. These counts move charge from anions to cations, so they compare only between sites with like neighbours, and to about 0.03 electron. A positive imbalance makes Vzz more positive, but uneven p orbitals, which aren't counted, often outweigh it.", "The gradient at Ir1 and Ir2 is less sure than the known error says.", "At Y, Al and B, a coarser mesh of k-points may change the gradient by up to a quarter, or by 0.04 × 10²¹ V/m² where it is small.", "Where the asymmetry is near 1, Vzz's sign and axis say little."]}, "run_times": {"this_property": ["r²SCAN single point with electric field gradients (20 atoms, 650 k-points): 63 s on 4 vCPUs (Intel Xeon).", "r²SCAN single point with electric field gradients on a coarser k-mesh as a check (20 atoms, 324 k-points): 56 s on 4 vCPUs (Intel Xeon).", "r²SCAN single point (20 atoms, 324 k-points): 12 s on 16 vCPUs (AMD EPYC).", "Together these used 11 vCPU-minutes."]}}